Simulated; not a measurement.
{"formula": "Sr3Ir2H12", "space_group": "P-3m1", "property": "band gap under pressure", "method": {"name": "r²SCAN, from cells of slightly less and more volume with the shape and atoms relaxed, at 0 K", "program": "dft", "known_error": "In our tests of r²SCAN on nine mostly stiff crystals without moments, the gap's dE/d ln V was on average 1.0 eV from the measured one and its dE/dP 7 meV per GPa, though a soft crystal's error per GPa can be many times that."}, "notes": ["The slopes leave out spin–orbit coupling, which can change them.", "The remaining notes are on the crystal's structure and ground state.", "The gap in r²SCAN is typically 20 to 30% too narrow, by our tests.", "With spin–orbit coupling a gap in r²SCAN is usually too narrow, so it needn't be nearer the real one than the gap without."], "caution": "Some of these results are doubtful; see the notes after them.", "values": {"gap_slope_with_pressure_meV_per_GPa": 9.8, "gap_slope_with_log_volume_eV": -0.43, "least_direct_gap_slope_with_log_volume_eV": -0.91, "hydrostatic_bulk_modulus_GPa": 43.9}, "structure": {"cell": {"a": 5.191, "c": 8.509}, "sites": [["Sr", "1a", 0, 0, 0], ["Sr", "2d", "1/3", "2/3", 0.3609], ["Ir", "2d", "1/3", "2/3", 0.7528], ["H", "6i", 0.1798, 0.8202, 0.641], ["H", "6i", 0.4809, 0.5191, 0.87]], "relaxed_in": "r²SCAN", "starting_structure": "a guess, made by putting other elements into another crystal's structure, and relaxing or resizing it with learned potentials"}, "ground_state": {"method": "r²SCAN", "program": "dft", "energy_above_hull_meV_per_atom": 0, "band_gap_eV": 3.84, "band_gap_with_spin_orbit_eV": 3.62, "magnetic_order": "none"}, "notes_on_the_results": {"notes": ["With 2% less and more volume (steps of 0.02 in ln V), and the shape and atoms relaxed, the pressure changes by +0.91 and −0.84 GPa, which is a bulk modulus of 43.9 GPa. Each 1% of volume changes a by 0.30% and c by 0.39%.", "The r²SCAN gap changes by +7 meV when squeezed and by −10 meV when stretched, so dE/d ln V is −0.43 eV and dE/dP is 9.8 meV per GPa.", "The least direct gap changes by +18 meV when squeezed and by −19 meV when stretched, so its dE/d ln V is −0.91 eV and its dE/dP is 20.8 meV per GPa.", "A slope of under 1 eV in the volume is within the method's error, so even its sign is unsure."]}, "run_times": {"this_property": ["r²SCAN relaxation in a fixed cell, 5 runs (17 atoms, 243 k-points): from 7 s (1 step) to 12 s (5 steps) on 16 vCPUs (Intel Xeon), summing to 48 s.", "r²SCAN single point with band energies, 3 runs (17 atoms, 75 k-points, bands at 29 k-points): 9 to 11 s each on 4 vCPUs (Intel Xeon), summing to 30 s.", "Together these used 15 vCPU-minutes."]}}